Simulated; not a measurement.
{"what": "The least recoil energy that knocks Ga off a surface, as in sputtering and in the ion step of plasma atomic layer etching", "surface": "bare GaN(10-10)", "kick": "It's given to the Ga atom, along the outward normal.", "series": "Other records change the material, its ending, the modifier, its coverage, the kicked atoms or the angle.", "method": "Born–Oppenheimer molecular dynamics in plane-wave PAW DFT, with r²SCAN in VASP, a cutoff of 400 eV and no dipole correction. It has Γ alone, Gaussian smearing of 0.08 eV, whose free energy it follows, and the PAW files Ga_d and N.", "search": "The kicked atoms are given one common velocity, and the rest start still, at 0 K. Velocity Verlet moves them on VASP's forces, with no thermostat and a time step that keeps each move under about 0.1 Å. As bonds stretch, the electrons are solved again from spin-polarised starts, and a lower state is taken. A trial near the threshold then goes back to about where that state became the lower. The energy that it still gains is added to the outward motion of the kicked atoms and their ligands. A trial ends once the leading atom has turned back, or has come clear, with whatever it carries, by 2.5 Å more than the covalent radii's sum and at least 4 Å, or by 0.8 Å less once it's over the whole slab and pulled by under 0.2 eV/Å. One that does neither in 1.6 ps or 700 steps, or that nears the slab's next image, counts as not leaving. One that is clear counts as leaving if it has energy to spare. That is its kinetic energy along the normal, less the binding that remains and the numerical drift of the total energy, of which a hot molecule, or one with atoms that weren't kicked, is charged only its rise's share. The binding comes from the slab and the fragment calculated apart, each neutral and as it stands. Kicks are tried until one that takes it off and one that doesn't lie within 6%. That assumes that a stronger kick never does less, which can fail where the atom runs into others or can take them with it. Where that seemed likely, a weaker kick was tried too.", "limits": "This is one site and one direction, and counts only the first flight. What leaves is taken to be neutral, and the electrons stay in their lowest state that was found. Their total spin is free to change, which a real flight may be too quick for, and would then cost more. There are no vibrations, which would spread the threshold, and no spin–orbit coupling, which would lower it for a heavy open-shell atom. It isn't the ion energy at which sputtering begins, since an ion passes on only part of its energy, and that has to be turned outwards.", "check_against_measurements": "Three thresholds in r²SCAN were checked against electron-beam damage. A threshold's largest part is the energy to free an atom, which was checked by 24 elements' cohesive energies, without zero-point or spin–orbit terms. In r²SCAN those are a mean of 0.36 eV (6%) off, and the differences between elements 0.51 eV (25%), of which 94% have the right sign. The three thresholds meet the marks that were set beforehand, and those differences miss theirs, of 20%. Neither check has a surface of this sort, so it's unchecked.", "slab": "Ga₄₈N₄₈, over 99 Å². The slab was cut from the bulk crystal, with 4 bilayers and a bare, relaxed back. The lowest 2 are held. Its lattice is r²SCAN+rVV10's, from our DFT code. Its free atoms were relaxed in r²SCAN in VASP, to a largest force of 0.04 eV/Å.", "threshold_in_r²SCAN": {"eV": 13.8, "between_eV": [13.41, 14.15], "found": "as the middle of those two kicks, to within 2.7%", "the_Ga_leaves_just_above_it_as": "Ga", "ratio_to_the_frozen_removal_energy": 1.3}, "the_kicked_atoms": {"about": "In r²SCAN, before the kick. Bonds are judged by distance, up to 1.25 times the covalent radii's sum, but none is counted between a compound's cations, and only one for an H on a non-metal. Bader's charges scatter by about 0.1 e between like atoms.", "kicked_mass_Da": 69.7, "depth_of_the_Ga_under_the_highest_atom_Å": 0.82, "bonds_to_the_rest_Å": {"Ga–N": [1.89, 1.89, 1.95, 2.04]}, "Bader_charges_e": {"the_kicked_Ga": 1.62, "mean_of_the_atoms_that_hold_it": {"N": -1.56}}, "the_slab's_gap_on_these_k_points_eV": 1.92}, "frozen_removal_energy": {"about": "The energy to take the kicked atoms far away with every atom frozen, theirs and the slab's, as single points on the r²SCAN structure. The slab and the free atoms are each neutral, and each the lowest that a few starting spins led to. The other methods start from r²SCAN's electronic states, and only rVV10 has long-range dispersion. Nothing relaxes, so it's more than a desorption energy.", "eV": {"r²SCAN": 10.62, "r²SCAN+rVV10": 10.9, "PBEsol": 11.05, "RPBE": 9.22, "HSE06": 10.87}, "the_methods": "agree that it costs energy", "spread_eV": 1.84, "spread_%_of_r²SCAN's": 17.3, "moments_in_r²SCAN_μB": {"free Ga": 1, "the slab that is left": 3.0}}, "trials_in_r²SCAN": [{"kick_eV": 13.41, "outcome": "the Ga turned back", "after_fs": 273, "steps_calculated": 109, "highest_rise_Å": 5.31, "gained_by_changes_of_spin_state_eV": 0.07, "drift_of_the_total_energy_%_of_the_kick": 0.1}, {"kick_eV": 14.15, "outcome": "Ga leaves", "after_fs": 158, "steps_calculated": 71, "highest_rise_Å": 5.51, "kinetic_energy_along_the_normal_eV": 1.27, "binding_that_remains_eV": 0.88, "spare_eV": 0.29, "gained_by_changes_of_spin_state_eV": 0.22, "drift_of_the_total_energy_%_of_the_kick": 0.7}, {"kick_eV": 15.17, "outcome": "Ga leaves", "after_fs": 140, "steps_calculated": 67, "highest_rise_Å": 5.66, "kinetic_energy_along_the_normal_eV": 2.7, "binding_that_remains_eV": 0.81, "spare_eV": 1.82, "gained_by_changes_of_spin_state_eV": 0.08, "drift_of_the_total_energy_%_of_the_kick": 0.4}], "least_energy_of_a_particle_that_could_give_the_kick": {"about": "By the kinematics of one elastic head-on collision, from the r²SCAN threshold. They hold only for one direct hit from behind the atom, as by an electron that has crossed a thin foil, and aren't thresholds for a plasma's ions.", "an_ion_eV": {"He": 67.1, "Ne": 19.8, "Ar": 14.9, "Kr": 13.9, "Xe": 15.2}, "an_electron_keV": 331.0}, "tests_of_the_method": {"The frozen removal energy in r²SCAN on a shifted 2×2 mesh": {"eV": 10.68, "difference_eV": 0.06, "difference_%": 0.5}}, "structure": {"about": "In Å, with atoms counted from 0.", "cell": [[10.845, 0.0, 0.0], [-4.937, 9.095, 0.0], [0.0, 0.0, 23.1]], "symbols": ["Ga", "Ga", "Ga", "Ga", "Ga", "Ga", "N", "N", "N", "N", "N", "N", "Ga", "Ga", "Ga", "Ga", "Ga", "Ga", "N", "N", "N", "N", "N", "N", "Ga", "Ga", "Ga", "Ga", "Ga", "Ga", "N", "N", "N", "N", "N", "N", "Ga", "Ga", "Ga", "Ga", "Ga", "Ga", "N", "N", "N", "N", "N", "N", "Ga", "Ga", "Ga", "Ga", "Ga", "Ga", "N", "N", "N", "N", "N", "N", "Ga", "Ga", "Ga", "Ga", "Ga", "Ga", "N", "N", "N", "N", "N", "N", "Ga", "Ga", "Ga", "Ga", "Ga", "Ga", "N", "N", "N", "N", "N", "N", "Ga", "Ga", "Ga", "Ga", "Ga", "Ga", "N", "N", "N", "N", "N", "N"], "positions": [[4.111, 2.416, 2.248], [1.642, 6.964, 2.248], [6.903, 3.932, 2.249], [4.434, 8.479, 2.248], [-1.15, 5.448, 2.248], [1.319, 0.9, 2.248], [3.256, 3.991, 2.0], [0.787, 8.538, 2.0], [6.048, 5.507, 2.0], [8.517, 0.959, 2.0], [-2.005, 7.022, 2.0], [0.464, 2.475, 2.0], [4.356, 5.293, 2.797], [6.825, 0.746, 2.797], [-3.697, 6.809, 2.797], [-1.228, 2.262, 2.797], [-0.904, 8.325, 2.797], [1.564, 3.777, 2.797], [3.429, 7.002, 2.882], [5.898, 2.455, 2.882], [-4.624, 8.518, 2.882], [-2.156, 3.97, 2.882], [3.105, 0.939, 2.881], [0.637, 5.486, 2.881], [5.574, 3.052, 4.779], [3.105, 7.599, 4.779], [-2.48, 4.567, 4.779], [-0.011, 0.02, 4.779], [0.313, 6.083, 4.779], [2.781, 1.536, 4.779], [4.649, 4.754, 4.729], [7.118, 0.207, 4.729], [-3.404, 6.27, 4.729], [-0.935, 1.723, 4.729], [-0.612, 7.786, 4.729], [1.857, 3.238, 4.729], [5.746, 6.062, 5.622], [8.215, 1.515, 5.622], [-2.306, 7.578, 5.622], [0.162, 3.03, 5.622], [0.486, 9.093, 5.622], [2.955, 4.546, 5.622], [4.815, 7.778, 5.649], [7.283, 3.232, 5.65], [1.699, 0.199, 5.649], [-0.77, 4.747, 5.649], [4.491, 1.715, 5.649], [2.023, 6.262, 5.649], [6.978, 3.794, 7.518], [4.509, 8.341, 7.517], [-1.075, 5.309, 7.517], [1.394, 0.762, 7.517], [1.717, 6.825, 7.517], [4.186, 2.278, 7.517], [6.046, 5.511, 7.487], [8.515, 0.963, 7.487], [-2.007, 7.026, 7.487], [0.462, 2.479, 7.487], [0.785, 8.542, 7.487], [3.254, 3.995, 7.487], [-3.717, 6.846, 8.365], [-1.248, 2.299, 8.365], [-0.925, 8.362, 8.365], [1.544, 3.814, 8.365], [6.805, 0.783, 8.365], [4.336, 5.33, 8.365], [-4.641, 8.55, 8.419], [-2.173, 4.002, 8.419], [3.088, 0.97, 8.419], [0.619, 5.518, 8.419], [5.88, 2.486, 8.419], [3.412, 7.034, 8.419], [-2.462, 4.534, 10.362], [-4.93, 9.081, 10.362], [0.33, 6.05, 10.361], [2.799, 1.502, 10.362], [3.122, 7.566, 10.361], [5.591, 3.018, 10.362], [-3.391, 6.246, 10.268], [-0.922, 1.699, 10.268], [-0.599, 7.762, 10.268], [1.87, 3.215, 10.268], [7.131, 0.183, 10.268], [4.662, 4.73, 10.268], [-2.385, 7.723, 10.914], [0.083, 3.176, 10.914], [5.344, 0.144, 10.914], [2.875, 4.691, 10.914], [8.136, 1.66, 10.914], [5.667, 6.207, 10.914], [1.696, 0.205, 11.178], [-0.773, 4.753, 11.178], [4.488, 1.721, 11.178], [2.019, 6.268, 11.178], [7.28, 3.237, 11.178], [4.811, 7.784, 11.178]], "held_atoms": [0, 1, 2, 3, 4, 5, 6, 7, 8, 9, 10, 11, 12, 13, 14, 15, 16, 17, 18, 19, 20, 21, 22, 23, 24, 25, 26, 27, 28, 29, 30, 31, 32, 33, 34, 35, 36, 37, 38, 39, 40, 41, 42, 43, 44, 45, 46, 47], "kicked_atoms": [72], "direction_of_the_kick": [0, 0, 1], "moves_of_over_0.2_Å_by_the_end_of_the_trial_at_14.15_eV": {"Ga 72": [-0.09, 0.16, 5.51], "N 78": [0.07, -0.13, 0.64], "Ga 84": [-0.04, -0.04, 0.41], "Ga 89": [0.05, 0.01, 0.41], "N 91": [0.3, 0.16, 0.77], "N 94": [-0.3, -0.16, 0.77]}}, "run_times": ["r²SCAN relaxation in VASP (96 atoms): 1,349 s on 16 vCPUs (AMD EPYC).", "single point in VASP (r²SCAN), 6 runs (95 to 96 atoms): 146 to 2,069 s each on 16 vCPUs (AMD EPYC, Intel Xeon).", "single points of a free atom or molecule in VASP, in several spin states (r²SCAN) (1 atoms): 47 s on 16 vCPUs (AMD EPYC).", "a leg of a r²SCAN trajectory in VASP, 16 runs (96 atoms): 1,882 to 8,047 s each on 16 vCPUs (AMD EPYC, Intel Xeon).", "single points in VASP (r²SCAN, r²SCAN+rVV10, PBEsol, RPBE), 2 runs (95 to 96 atoms): 464 to 777 s each on 16 vCPUs (AMD EPYC, Intel Xeon).", "single points of a free atom or molecule in VASP, in several spin states (r²SCAN, r²SCAN+rVV10, PBEsol, RPBE) (1 atoms): 77 s on 16 vCPUs (AMD EPYC).", "r²SCAN single point in VASP, with Bader's charges by critic2 (96 atoms): 201 s on 16 vCPUs (AMD EPYC).", "single points in VASP (r²SCAN, HSE06), 2 runs (95 to 96 atoms): 1,038 to 1,960 s each on 16 vCPUs (AMD EPYC, Intel Xeon).", "single points of a free atom or molecule in VASP, in several spin states (r²SCAN, HSE06) (1 atoms): 73 s on 16 vCPUs (AMD EPYC)."]}